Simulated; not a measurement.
{"formula": "EuMgPb", "space_group": "Pnma", "property": "orbital make-up of the electronic states", "method": {"name": "r²SCAN, with Löwdin's projections of the states", "program": "our DFT code", "known_error": "In our tests on 61 crystals, our DFT code and VASP agreed within 0.05 eV on a centre and 1 point on a share nine times in ten, but another choice of orbitals often changes a share by 10 to 60% of itself, and typically moves a centre by 0.1 eV, or by 0.3 for an early metal's d and 0.7 for a metal's p."}, "notes": ["Our DFT code projects the states on free atoms' orbitals, made orthogonal by Löwdin's method, and our own script averages over energy, so counts and shares are approximate.", "A shell's centre is the mean energy of the middle 80% of its filled states, over all its element's atoms, and its marks are the means around their 10% and 90% points. Its count includes its share of the bonds, so a formally empty shell has one too.", "Energies are from the Fermi level, and states are counted down to −12 eV, or −17 for Eu 5d, Pb 6s and Pb 6p. A shell may have gaps between its marks, so its centre is a mean and needn't be a level. Weight in a distant band can pull a mark far out, and the centre too.", "Densities of states are of both spins, and are converged to about 5%, except beside narrow peaks and in dips. Those at the Fermi level are averaged over about 0.1 eV, so beside a steep edge they take in its tail.", "The rest of the states lies in shells that aren't named, such as most elements' outer s, or in no orbital, as between the atoms. Most metals' empty p shells aren't projected on, so their neighbours' counts and shares take in part of that weight.", "The d shell of Eu is wide enough to take in part of the neighbours' states, so its weight in the filled states and at the Fermi level can be too high.", "These states are calculated without spin–orbit coupling, which would split Eu 4f and Pb 6p.", "The remaining notes are on the crystal's structure and ground state.", "r²SCAN puts Eu's filled 4f levels too high, which narrows the gap of a compound of divalent Eu or closes it, and its volume can be 5% too small.", "r²SCAN can choose the wrong magnetic order in a metal."], "caution": "The crystal's structure or ground state is in some doubt; see the notes after the results.", "values": {"filled_shells": {"Eu 5d": {"electrons_per_atom": 1.6, "centre_eV": -2.59, "lower_mark_eV": -8.5, "upper_mark_eV": -0.5}, "Eu 4f": {"electrons_per_atom": 6.9, "centre_eV": -0.33, "lower_mark_eV": -0.4, "upper_mark_eV": -0.2}, "Pb 6s": {"electrons_per_atom": 1.5, "centre_eV": -8.85, "lower_mark_eV": -9.3, "upper_mark_eV": -6.8}, "Pb 6p": {"electrons_per_atom": 3.6, "centre_eV": -1.99, "lower_mark_eV": -3.8, "upper_mark_eV": -0.8}}, "states_at_the_fermi_level_per_eV_per_atom": 0.28, "mean_states_per_eV_per_atom_in_ranges_from_the_fermi_level": {"−1.5 to 0 eV": 2.03, "−0.3 to 0 eV": 2.6, "0 to 0.3 eV": 0.24, "0 to 1.5 eV": 0.47}, "shares_at_the_fermi_level_percent": {"Eu 4f": 41, "Eu 5d": 32, "Pb 6p": 18, "Pb 6s": 1, "the rest": 9}, "states_at_the_fermi_level_per_eV_per_atom_of_its_element": {"Eu 5d": 0.27, "Eu 4f": 0.34, "Pb 6s": 0.007, "Pb 6p": 0.15}}, "structure": {"cell": {"a": 8.039, "b": 4.851, "c": 8.963}, "sites": [["Eu", "4c", 0.0143, 0.25, 0.191], ["Mg", "4c", 0.1485, 0.25, 0.5661], ["Pb", "4c", 0.2697, 0.25, 0.8914]], "relaxed_in": "r²SCAN", "starting_structure": "a calculated one from the Materials Project"}, "ground_state": {"method": "r²SCAN", "program": "our DFT code", "energy_above_hull_meV_per_atom": 0, "magnetic_order": "ferromagnetic", "kind_of_order_is_decided_in_this_method": false}, "notes_on_the_results": {"notes": ["Within 1.5 eV of the Fermi level the density of states, per eV and atom and averaged over about 0.1 eV, is highest (10.22) at −0.35 eV. It stays above half of that from −0.42 to −0.23 eV. Within 1.5 eV of the Fermi level it is lowest (0.22) at +0.10 eV.", "The remaining notes are on the crystal's structure and ground state.", "The magnetic order is undecided, since the lowest states are too close to rank with confidence.", "Spin–orbit coupling takes the ground state's density of states at the Fermi level from 0.28 to 0.65 per eV per atom. So large a change may come from a sharp peak, and is then unreliable."]}, "run_times": {"this_property": ["Our DFT code, r²SCAN single point with density of states (12 atoms, 160 k-points, 896-point k-mesh for the density of states, spin-polarised): 2.0 min on 16 vCPUs (AMD EPYC)."]}}